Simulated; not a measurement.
{"formula": "LaBi2O6", "space_group": "P-31m", "property": "plasma frequency and Fermi velocity", "method": {"name": "r²SCAN", "program": "The DFT code and BoltzTraP2 26.3.1", "known_error": "In our tests on 28 metals, its plasma frequencies missed the measured ones by 13% in the median and were mostly too high, most of all in the magnets Fe and FeSn, at 1.7 and 2.6 times the measured."}, "notes": ["BoltzTraP2 interpolated the bands from 416 irreducible k-points. The sums over the Fermi surface are at 300 K, without spin–orbit coupling. The plasma frequency is Drude's, unscreened. All electrons are taken to have one mean free path λ, which isn't calculated. Correlations that make electrons heavier are left out."], "caution": "The crystal's structure or ground state is in some doubt; see the notes after the results.", "values": {"plasma_frequency_eV": 1.62, "rms_fermi_velocity_1e5_m_per_s": 1.98, "resistivity_times_mean_free_path_1e-16_ohm_m2": 40.4, "lowest_plasma_frequency_eV": 0.73, "highest_plasma_frequency_eV": 1.91, "resistivity_times_mean_free_path_along_best_axis_1e-16_ohm_m2": 30.0, "resistivity_times_mean_free_path_along_worst_axis_1e-16_ohm_m2": 132}, "structure": {"cell": {"a": 5.719, "c": 5.094}, "sites": [["La", "1a", 0, 0, 0], ["Bi", "2d", "1/3", "2/3", 0.5], ["O", "6k", 0.3588, 0, 0.2733]], "relaxed_in": "r²SCAN", "starting_structure": "a calculated one from the Alexandria database"}, "ground_state": {"method": "r²SCAN", "program": "dft", "energy_above_hull_meV_per_atom": 111, "magnetic_order": "none"}, "notes_on_the_results": {"notes": ["The plasma frequency is 1.91 eV in the ab plane and 0.73 along c, with a root mean square of 1.62. On their own k-mesh, these sums have 0.41 states per eV and atom at the Fermi level.", "The resistivity times λ is 30.0 × 10⁻¹⁶ Ω m² in the ab plane and 132 along c, with a harmonic mean of 40.4.", "The remaining notes are on the crystal's structure and ground state.", "By the formula's charges, its Bi has a partly filled s shell, so in the real crystal those ions may split into two valences and open a gap. In our tests BaBiO₃, SrBiO₃ and BiO₂ were metals with one Bi site, but had gaps in lower forms with two."]}, "run_times": {"this_property": ["r²SCAN single point with band energies (9 atoms, 392 k-points, bands at 70 k-points): 16 s on 4 vCPUs (AMD EPYC).", "r²SCAN single point with band energies, 4 runs (9 atoms, 392 k-points): from 10 s (bands at 205 k-points) to 13 s (bands at 416 k-points) on 16 vCPUs (AMD EPYC), summing to 46 s.", "BoltzTraP2, band interpolation and Boltzmann transport, 3 runs (9 atoms, 2 bands): from 2 s (70 irreducible k-points) to 3 s (416 irreducible k-points) on 4 vCPUs (AMD EPYC), summing to 7 s.", "Together these used 14 vCPU-minutes."]}}